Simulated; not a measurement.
{"material": "amorphous Ge₂₇Se₇₃", "family": "selector and phase-change alloys", "design": {"base": "Se", "second": "Ge", "second_percent": 27, "third": null, "third_percent": 0, "fourth": null, "fourth_percent": 0}, "nominal_atomic_percent": {"Ge": 27.0, "Se": 73.0}, "method": "One cell of this glass, which learned potentials quenched from the melt and DFT then relaxed. One cell's values scatter about the glass's. The melts were cooled under a load, which was chosen to bring six trial glasses near their measured densities. So fast a quench leaves more disorder than a real glass has, and the composition may really crystallise or unmix. VASP then calculated the cells in r²SCAN+rVV10 at one k-point, without spin. A cell counts as relaxed if no force is over 0.15 eV/Å. A learned potential proposes how the ions follow a strain or a field, and directions in which it slides are pinned. That can leave one cell's modulus a fifth too high. The moduli are Voigt's averages, an upper bound. Neighbours are counted within 0.4 Å of the sum of their covalent radii but not across four-membered rings, and their means are over the atoms. The mean bond length averages each kind of bond's median. The formation energy is from the elements' crystals and molecules, whose runs had their own cutoff and k-meshes, with no correction. The electrons' responses are plain r²SCAN's. The spectrum is of independent electrons on a finer mesh, with the empty bands raised by HSE06's shift. Tauc's line is fitted where α is 100,000 to 400,000 per cm. The index is at 1550 nm, from that spectrum alone. The index leaves out the defects' absorption, below the Tauc gap or under 0.25 eV in r²SCAN. A nearly gapless cell's index can be a fifth from the others'.", "check_against_measurements": {"summary": "Against measurements on chalcogenide films and glasses, this method's mean error, and its root-mean-square error in a change, were: density 3% low and 4% (32 cases, and 1 with no value); Young's modulus 14% low and 20% (32 cases); index 7% high and 11% (18 cases); dielectric constant κ 4% high and 24% (8 cases, and 2 with no value); Tauc gap 22% low and 29% (27 cases). Over amorphous materials of all sorts, they were 1% high and 2% for 50 bond lengths, and 1% high and 13% for 53 coordination numbers. Between like materials the Tauc gap did no better than predicting no change. There were too few cases to judge dielectric constant κ. No formation energy or thermal conductivity was compared.", "properties": {"density": {"bar": "met", "least_change_taken_as_resolved": "10%"}, "Young's modulus": {"bar": "missed, with an error in a change of 20%, against a bar of 13% and 44% for predicting no change", "least_change_taken_as_resolved": "22%"}, "refractive index": {"bar": "missed, with an error in a change of 11%, against a bar of 3.5% and 22% for predicting no change", "least_change_taken_as_resolved": "13%"}, "mean bond length": {"bar": "missed, with an error in a change of 2.7% among films, against a bar of 2% and 22% for predicting no change", "least_change_taken_as_resolved": "4%"}, "mean coordination number": {"bar": "missed, with an error in a change of 13% (15% among films), against a bar of 10% and 69% for predicting no change", "least_change_taken_as_resolved": "17%"}}, "failed": {"Tauc gap, between like materials": "an error in a change of 29%, against a bar of 9% and 24% for predicting no change"}}, "atoms_in_the_cell": {"Ge": 27, "Se": 73}, "density_g_per_cm3": 3.925, "youngs_modulus_gpa": 9.472, "mean_coordination": 2.54, "mean_bond_length_angstrom": 2.377, "formation_energy_ev_per_atom": -0.161, "static_dielectric_constant": 6.879, "refractive_index": 2.32, "tauc_gap_ev": 2.069, "bulk_modulus_gpa": 9.472, "shear_modulus_gpa": 3.552, "electronic_dielectric_constant": 5.305, "hse06_gap_between_levels_at_gamma_ev": 2.28, "failures": [], "structure_from_the_learned_potential": {"cubic_cell_side_angstrom": 14.679, "positions_angstrom": {"Ge": [[6.44, 3.117, 7.063], [6.139, 4.202, 10.596], [12.882, 1.046, 7.379], [4.528, 2.564, 2.329], [10.136, 5.149, 3.291], [12.12, 13.825, 13.912], [0.519, 9.394, 12.99], [0.438, 8.037, 4.427], [8.677, 6.462, 0.498], [2.032, 11.048, 10.253], [3.983, 9.113, 12.517], [0.781, 13.529, 8.181], [11.347, 7.619, 8.887], [2.003, 4.9, 3.255], [12.19, 2.531, 13.718], [4.168, 11.553, 4.322], [11.682, 3.604, 5.456], [9.718, 14.22, 11.113], [13.635, 6.762, 11.137], [0.343, 3.974, 0.718], [10.262, 11.939, 1.891], [4.733, 0.447, 5.311], [12.302, 9.1, 5.435], [5.154, 2.268, 13.43], [7.47, 11.772, 3.23], [12.174, 4.237, 9.031], [6.315, 7.73, 13.781]], "Se": [[6.743, 3.948, 12.891], [7.024, 14.66, 5.5], [5.955, 0.412, 0.002], [1.886, 11.295, 3.775], [4.262, 6.831, 13.064], [7.441, 2.762, 9.212], [11.575, 1.238, 5.432], [7.244, 10.839, 5.43], [14.449, 13.41, 14.099], [11.453, 0.954, 0.636], [6.703, 1.738, 1.793], [6.491, 6.48, 9.99], [10.425, 3.111, 12.197], [10.592, 7.711, 1.099], [6.664, 7.31, 1.394], [11.687, 7.608, 12.296], [12.022, 13.891, 11.533], [4.113, 1.561, 11.432], [12.912, 7.717, 3.61], [10.625, 12.049, 14.248], [3.567, 9.275, 10.194], [9.792, 7.496, 3.306], [9.521, 14.288, 8.696], [10.771, 9.068, 10.692], [9.011, 4.284, 1.378], [1.704, 11.386, 7.953], [10.502, 8.354, 6.832], [0.873, 7.092, 12.466], [6.382, 5.445, 6.454], [8.597, 10.25, 1.818], [11.665, 1.945, 9.219], [10.229, 5.541, 9.291], [4.321, 4.504, 3.671], [5.036, 6.29, 8.154], [7.883, 2.181, 5.386], [0.692, 2.947, 2.859], [5.329, 12.344, 2.422], [13.455, 9.696, 14.537], [5.313, 9.579, 4.996], [11.157, 11.141, 5.084], [13.678, 4.424, 10.862], [3.378, 0.751, 3.364], [8.859, 12.047, 8.486], [12.28, 4.173, 3.247], [6.079, 9.995, 13.168], [12.306, 11.665, 3.08], [14.499, 9.399, 6.272], [1.424, 6.055, 1.242], [13.108, 13.426, 7.865], [14.475, 11.564, 0.871], [4.056, 13.019, 6.191], [7.013, 12.191, 9.901], [3.808, 3.689, 10.483], [8.256, 12.465, 11.888], [1.899, 9.132, 2.862], [1.514, 0.199, 6.384], [4.289, 2.089, 6.983], [8.904, 1.348, 12.43], [1.28, 2.516, 13.74], [14.551, 10.651, 11.104], [1.493, 6.072, 5.255], [8.347, 6.865, 12.866], [1.168, 14.344, 10.394], [3.752, 3.479, 0.267], [9.551, 4.709, 5.563], [12.837, 4.598, 0.013], [13.713, 7.632, 8.951], [9.004, 13.58, 3.081], [14.054, 1.574, 12.58], [13.185, 4.718, 6.932], [2.495, 10.255, 13.937], [0.317, 2.114, 7.081], [3.02, 13.06, 11.036]]}}, "structure_relaxed_by_dft": {"cubic_cell_side_angstrom": 14.84, "positions_angstrom": {"Ge": [[6.495, 3.084, 7.186], [6.228, 4.167, 10.725], [13.034, 1.107, 7.519], [4.571, 2.599, 2.39], [10.243, 5.186, 3.289], [12.223, 13.973, 14.082], [0.515, 9.482, 13.11], [0.425, 8.13, 4.405], [8.781, 6.551, 0.458], [2.012, 11.192, 10.379], [3.992, 9.209, 12.65], [0.798, 13.721, 8.285], [11.522, 7.695, 8.992], [2.001, 4.961, 3.267], [12.314, 2.564, 13.876], [4.193, 11.693, 4.354], [11.742, 3.651, 5.552], [9.885, 14.382, 11.213], [13.862, 6.86, 11.203], [0.31, 4.037, 0.722], [10.308, 12.033, 1.902], [4.782, 0.426, 5.367], [12.451, 9.141, 5.471], [5.255, 2.314, 13.643], [7.517, 11.936, 3.268], [12.377, 4.306, 9.139], [6.386, 7.811, 13.908]], "Se": [[6.816, 3.999, 13.038], [7.083, 14.815, 5.527], [6.094, 0.489, 0.093], [1.893, 11.397, 3.875], [4.315, 6.924, 13.208], [7.548, 2.751, 9.33], [11.645, 1.285, 5.609], [7.265, 11.105, 5.514], [14.561, 13.541, 14.297], [11.506, 0.979, 0.589], [6.784, 1.817, 1.897], [6.501, 6.457, 10.125], [10.566, 3.136, 12.309], [10.667, 7.837, 1.105], [6.734, 7.335, 1.351], [11.919, 7.664, 12.394], [12.18, 14.022, 11.697], [4.199, 1.533, 11.66], [13.052, 7.741, 3.639], [10.714, 12.197, 14.424], [3.583, 9.428, 10.322], [9.922, 7.548, 3.311], [9.712, 14.497, 8.803], [10.961, 9.131, 10.818], [9.142, 4.362, 1.332], [1.654, 11.537, 8.07], [10.671, 8.518, 6.96], [0.923, 7.188, 12.563], [6.415, 5.41, 6.603], [8.611, 10.364, 1.874], [11.884, 2.018, 9.392], [10.434, 5.61, 9.449], [4.301, 4.535, 3.749], [5.033, 6.216, 8.303], [7.917, 2.186, 5.464], [0.711, 2.993, 2.847], [5.367, 12.539, 2.473], [13.592, 9.809, 14.638], [5.393, 9.762, 5.051], [11.294, 11.171, 5.09], [13.928, 4.518, 10.929], [3.421, 0.778, 3.416], [9.143, 12.223, 8.528], [12.361, 4.145, 3.324], [6.108, 10.077, 13.292], [12.37, 11.698, 3.046], [14.667, 9.474, 6.268], [1.41, 6.115, 1.25], [13.264, 13.655, 8.048], [14.62, 11.651, 0.857], [3.987, 13.183, 6.206], [7.261, 12.273, 9.891], [3.903, 3.616, 10.621], [8.43, 12.588, 11.925], [1.787, 9.307, 2.8], [1.498, 0.229, 6.46], [4.358, 2.023, 7.096], [9.056, 1.358, 12.522], [1.274, 2.631, 13.886], [14.7, 10.783, 11.252], [1.54, 6.192, 5.247], [8.428, 6.968, 12.983], [1.16, 14.496, 10.519], [3.849, 3.534, 0.312], [9.608, 4.777, 5.566], [12.948, 4.622, 0.046], [13.895, 7.74, 9.011], [9.095, 13.713, 3.092], [14.209, 1.605, 12.791], [13.276, 4.803, 6.984], [2.498, 10.352, 14.068], [0.317, 2.138, 7.206], [3.02, 13.214, 11.118]]}}, "run_times": ["melt and quench on a learned NEP in LAMMPS, and an anneal on PET-MAD-S 1.6, 6 runs (100 atoms): 756 to 810 s each on 4 vCPUs (AMD EPYC, Intel Xeon).", "r²SCAN+rVV10 relaxation in VASP, 6 runs (100 atoms): 324 to 1,187 s each on 16 vCPUs (AMD EPYC, Intel Xeon).", "r²SCAN response to a field in VASP, 4 runs (100 atoms): 1,143 to 2,182 s each on 16 vCPUs (AMD EPYC, Intel Xeon).", "r²SCAN+rVV10 force constants in VASP, 4 runs (100 atoms): 451 to 739 s each on 16 vCPUs (AMD EPYC, Intel Xeon).", "r²SCAN+rVV10 elastic constants in VASP, 6 runs (100 atoms): 774 to 1,617 s each on 16 vCPUs (AMD EPYC, Intel Xeon).", "HSE06 levels in VASP, 4 runs (100 atoms): 149 to 304 s each on 16 vCPUs (AMD EPYC, Intel Xeon).", "r²SCAN optical spectrum in VASP, 4 runs (100 atoms): 479 to 614 s each on 16 vCPUs (AMD EPYC, Intel Xeon)."]}